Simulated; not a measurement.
{"formula": "ZnS", "space_group": "P3m1", "property": "surface energy and band edges", "of": {"face": "(1 1 -2 3)", "terminations": ["S (out of ZnS), with Zn (out of ZnS) at 0.14 Å, ZnS at 0.54 Å, Zn (out of ZnS) at 0.70 Å, S (out of ZnS) at 0.94 Å and ZnS at 1.10 Å beneath it as cut", "Zn (out of ZnS), with S (out of ZnS) at 0.14 Å, ZnS at 0.54 Å, S (out of ZnS) at 0.70 Å, Zn (out of ZnS) at 0.94 Å and ZnS at 1.10 Å beneath it as cut"]}, "method": {"name": "r²SCAN on a slab", "program": "dft"}, "notes": ["The cut isn't flat, but goes round some atoms.", "The cut breaks 11.0 Zn–S (2.33 Å) bonds per nm², for the two new faces together.", "The slab's two sides differ, so its energy and stress are their means, and any pair of numbers is in the order of the terminations.", "The slab is bare and stoichiometric. A learned potential (PET-OMat) chose its cut.", "The remaining notes are on the crystal's structure and ground state.", "The gap in r²SCAN is typically 20 to 30% too narrow, by our tests."], "caution": "Some of these results are doubtful; see the notes after them.", "values": {"mean_surface_energy_J_per_m2": null, "ionisation_energy_eV": null, "electron_affinity_eV": null}, "structure": {"cell": {"a": 3.81, "c": 31.133}, "sites": [["Zn", "1a", 0, 0, 0], ["Zn", "1a", 0, 0, 0.2002], ["Zn", "1a", 0, 0, 0.4004], ["Zn", "1a", 0, 0, 0.7002], ["Zn", "1b", "1/3", "2/3", 0.1001], ["Zn", "1b", "1/3", "2/3", 0.5003], ["Zn", "1b", "1/3", "2/3", 0.8001], ["Zn", "1c", "2/3", "1/3", 0.3003], ["Zn", "1c", "2/3", "1/3", 0.6002], ["Zn", "1c", "2/3", "1/3", 0.9001], ["S", "1a", 0, 0, 0.0749], ["S", "1a", 0, 0, 0.2751], ["S", "1a", 0, 0, 0.4753], ["S", "1a", 0, 0, 0.7751], ["S", "1b", "1/3", "2/3", 0.1752], ["S", "1b", "1/3", "2/3", 0.5752], ["S", "1b", "1/3", "2/3", 0.8751], ["S", "1c", "2/3", "1/3", 0.3753], ["S", "1c", "2/3", "1/3", 0.6752], ["S", "1c", "2/3", "1/3", 0.975]], "relaxed_in": "r²SCAN", "starting_structure": "a calculated one from the Materials Project", "slab": {"atoms": 180, "thickness_A": 16.9, "surface_cell": {"a": 6.6, "b": 31.82, "gamma": 84.0}}}, "ground_state": {"method": "r²SCAN", "program": "dft", "energy_above_hull_meV_per_atom": 0, "magnetic_order": "none"}, "notes_on_the_results": {"notes": ["As cut, the slab has an electric field inside, from a polar cut or from charge that passes between its sides, and it wasn't relaxed. Another termination of this face needn't have one. Such a field tilts a slab's levels, and makes its energy depend on its thickness. So its figures are unreliable, and none is given as a value."], "on_the_method": {"known_error": "None applies, since it gives no value."}}, "run_times": {"this_property": ["The learned potential PET-OMat, first guess at the structure, which DFT may not use (20 atoms): 9 s on 4 vCPUs (AMD EPYC).", "The learned potential PET-OMat, screening and relaxations of candidate slabs, 6 runs: from 77 s (at most 128 atoms, 1 face) to 4.7 min (at most 200 atoms, 3 faces) on 16 vCPUs (AMD EPYC), summing to 13 min.", "r²SCAN relaxation in a fixed cell, 2 runs (3 k-points, cell with vacuum): 54 s (120 atoms, 3 steps) and 2.0 min (180 atoms, 4 steps) on 16 vCPUs (AMD EPYC).", "r²SCAN single point, 23 runs: from 11 s (20 atoms, 52 k-points) to 21 min (180 atoms, 18 k-points, cell with vacuum) on 16 vCPUs (AMD EPYC), summing to 2.7 h.", "r²SCAN single point, 3 runs (20 atoms): from 23 s to 37 s (both of those: 52 k-points) on 4 vCPUs (AMD EPYC), summing to 89 s.", "r²SCAN single point with band energies (180 atoms, 4 k-points, bands at 11 k-points, cell with vacuum): 8.1 min on 16 vCPUs (AMD EPYC).", "r²SCAN single point with band energies (20 atoms, 36 k-points, bands at 1 k-point): 11 s on 4 vCPUs (AMD EPYC).", "HSE06 single point (20 atoms, 36 k-points): 28 s on 16 vCPUs (AMD EPYC).", "HSE06 single point (120 atoms, 2 k-points, cell with vacuum): 5.0 min on 16 vCPUs (AMD EPYC).", "Together these used 51 vCPU-hours.", "These runs were for 8 cuts of its faces together."]}}